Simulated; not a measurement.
{"formula": "Ca2Sn3O8", "space_group": "C2/m", "property": "orbital make-up of the electronic states", "method": {"name": "r²SCAN, with Löwdin's projections of the states", "program": "our DFT code", "known_error": "In our tests on 61 crystals, our DFT code and VASP agreed within 0.05 eV on a centre and 1 point on a share nine times in ten, but another choice of orbitals often changes a share by 10 to 60% of itself, and typically moves a centre by 0.1 eV, or by 0.3 for an early metal's d and 0.7 for a metal's p."}, "notes": ["Our DFT code projects the states on free atoms' orbitals, made orthogonal by Löwdin's method, and our own script averages over energy, so counts and shares are approximate.", "A shell's centre is the mean energy of the middle 80% of its filled states, over all its element's atoms, and its marks are the means around their 10% and 90% points. Its count includes its share of the bonds, so a formally empty shell has one too.", "What a shell has below the lowest energy that is counted, as in the 2s bands of N, O and F, is left out, so its count can be short.", "Energies are from the valence-band top, and states are counted down to −12 eV, or −17 for Sn 5s. A shell may have gaps between its marks, so its centre is a mean and needn't be a level. Weight in a distant band can pull a mark far out, and the centre too.", "The shares of the highest filled and the lowest empty state are means over any states that are degenerate with them. Those within 0.3 eV can differ, since a flatter band nearby can outweigh that state.", "The empty d shell of Ca is projected on for the shares, and not for the counts.", "The d shell of Ca is wide enough to take in part of the neighbours' states, so its weight in the filled states can be too high.", "These states are calculated without spin–orbit coupling, which would split Sn 5p.", "The remaining notes are on the crystal's structure and ground state.", "The gap in r²SCAN is typically 20 to 30% too narrow, by our tests."], "caution": "Some of these results are doubtful; see the notes after them.", "structure": {"cell": {"a": 11.363, "b": 6.35, "c": 5.335, "beta": 110.64}, "sites": [["Ca", "4i", 0.2803, 0, 0.8452], ["Sn", "2a", 0, 0, 0], ["Sn", "4h", 0, 0.2619, 0.5], ["O", "4i", 0.1013, 0, 0.4138], ["O", "4i", 0.3919, 0, 0.5581], ["O", "8j", 0.1089, 0.2206, 0.8974]], "relaxed_in": "r²SCAN", "starting_structure": "a calculated one from the Materials Project"}, "values": {"filled_shells": {"Sn 5s": {"electrons_per_atom": 0.7, "centre_eV": -5.72, "lower_mark_eV": -7.0, "upper_mark_eV": -4.7}, "Sn 5p": {"electrons_per_atom": 0.9, "centre_eV": -3.17, "lower_mark_eV": -4.2, "upper_mark_eV": -1.8}, "O 2p": {"electrons_per_atom": 5.1, "centre_eV": -1.67, "lower_mark_eV": -4.5, "upper_mark_eV": -0.3}}, "shares_within_0.3_eV_of_the_valence_band_top_percent": {"O 2p": 96, "Ca 3d": 2, "the rest": 2}, "shares_within_0.3_eV_of_the_conduction_band_bottom_percent": {"Sn 5s": 28, "O 2p": 16, "Ca 3d": 3, "Sn 5p": 1, "the rest": 53}, "shares_of_the_highest_filled_state_percent": {"O 2p": 97, "Ca 3d": 1, "the rest": 2}, "shares_of_the_lowest_empty_state_percent": {"Sn 5s": 28, "O 2p": 13, "Ca 3d": 2, "the rest": 57}}, "ground_state": {"method": "r²SCAN", "program": "our DFT code", "energy_above_hull_meV_per_atom": 17, "magnetic_order": "none"}, "notes_on_the_results": {"notes": ["The rest of the states lies in shells that aren't named, such as most elements' outer s, or in no orbital, as between the atoms. At the conduction-band bottom it is so large that the named shells are a poor description. Most metals' empty p shells aren't projected on, so their neighbours' counts and shares take in part of that weight."]}, "run_times": {"this_property": ["Our DFT code, r²SCAN single point with density of states, 2 runs (13 atoms, 5×5×5 k-mesh, 11×11×11 k-mesh for the density of states): 17 to 25 s each on 16 vCPUs.", "Of these, the runs added for the analysis of the shells used 6.7 vCPU-minutes.", "Of these, the runs added for the analysis of the band edges used 4.5 vCPU-minutes."]}}